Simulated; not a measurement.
{"formula": "LiSiB6", "space_group": "Cmce", "property": "band gap under pressure", "method": {"name": "r²SCAN, from cells of slightly less and more volume with the shape and atoms relaxed, at 0 K", "program": "dft", "known_error": "In our tests of r²SCAN on nine mostly stiff crystals without moments, the gap's dE/d ln V was on average 1.0 eV from the measured one and its dE/dP 7 meV per GPa, though a soft crystal's error per GPa can be many times that."}, "notes": ["The remaining notes are on the crystal's structure and ground state.", "The gap in r²SCAN is typically 20 to 30% too narrow, by our tests."], "values": {"gap_slope_with_pressure_meV_per_GPa": -13.0, "gap_slope_with_log_volume_eV": 2.18, "least_direct_gap_slope_with_log_volume_eV": 1.09, "hydrostatic_bulk_modulus_GPa": 168}, "structure": {"cell": {"a": 6.102, "b": 10.983, "c": 8.411}, "sites": [["Li", "8f", 0, 0.1738, 0.1603], ["Si", "8f", 0, 0.1658, 0.8798], ["B", "8f", 0, 0.1007, 0.6506], ["B", "8f", 0, 0.152, 0.4439], ["B", "16g", 0.1591, 0.0393, 0.3344], ["B", "16g", 0.2344, 0.0793, 0.5315]], "relaxed_in": "r²SCAN", "starting_structure": "a calculated one from the Materials Project"}, "ground_state": {"method": "r²SCAN", "program": "dft", "energy_above_hull_meV_per_atom": 0, "band_gap_eV": 1.87, "magnetic_order": "none"}, "notes_on_the_results": {"notes": ["With 2% less and more volume (steps of 0.02 in ln V), and the shape and atoms relaxed, the pressure changes by +3.48 and −3.22 GPa, which is a bulk modulus of 168 GPa. Each 1% of volume changes a by 0.36%, b by 0.37% and c by 0.28%.", "The r²SCAN gap changes by −44 meV when squeezed and by +43 meV when stretched, so dE/d ln V is 2.18 eV and dE/dP is −13.0 meV per GPa.", "The least direct gap changes by −22 meV when squeezed and by +21 meV when stretched, so its dE/d ln V is 1.09 eV and its dE/dP is −6.5 meV per GPa."]}, "run_times": {"this_property": ["r²SCAN relaxation in a fixed cell, 6 runs (32 atoms, 144 k-points): from 8 s (2 steps) to 18 s (4 steps) on 16 vCPUs (AMD EPYC), summing to 81 s.", "r²SCAN single point with band energies, 3 runs (32 atoms, 45 k-points): from 8 s (bands at 44 k-points) to 9 s (bands at 43 k-points) on 16 vCPUs (AMD EPYC), summing to 25 s.", "Together these used 28 vCPU-minutes."]}}